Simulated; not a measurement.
{"reaction": "[Zr(OH)₂(H₂O)₆]²⁺ + H₄SiO₄ ⇌ [Zr(H₃SiO₄)(OH)(H₂O)₆]²⁺ + H₂O", "what": "Exchange of hydroxide, oxide or water for H₄SiO₄, to give Zr(IV) with 1 × silicate, at a net charge of +2", "ligand": {"name": "silicate", "as_a_neutral_molecule": "H₄SiO₄", "SMILES_without_its_movable_protons,_and_with_its_donors_numbered": "[O-:1][Si]([O-:2])([O-:3])[O-:4]"}, "about": "An equilibrium in water at 25 °C and infinite dilution, of the sort that decides what wet etches, cleans and polishes dissolve and keep in solution. A complex here has one central atom, and is given in its lowest form found, with whatever number of bound waters that has. Ions and ligands are crossed to fill series, so many of these species would really precipitate, polymerise or react further, or form too slowly to be seen, and none of that is considered.", "series": ["Exchange of hydroxide, oxide or water for H₄SiO₄, to give M(IV) with 1 × silicate, at a net charge of +2", "Exchange of hydroxide, oxide or water for L, with a charge of 0, to give Zr(IV) with 1 × L, at a net charge of +2", "Exchange of hydroxide, oxide or water for H₄SiO₄, to give Zr(IV) with n × silicate, at a net charge of +2", "Exchange of hydroxide, oxide or water for H₄SiO₄, to give Zr(IV) with 1 × silicate, at a net charge of q"], "method": {"solvent": "There are two models of the water, both inside a continuum. The fuller one gives each solute 12 explicit outer waters, beyond any that are bound to its centre. The other has no outer waters. The continuum has no hydrogen bonds, and hydrates small or highly charged ions too weakly, so without outer waters a reaction that neutralises charge is often too favourable by many powers of ten.", "structures": "The learned potential OrbMol-v2, with a cheap continuum and corrections from DFT, searched the number of bound waters, the donors, the protons' places, the shape and the conformation. The lowest forms were then relaxed in B3LYP-D4 by PySCF, in C-PCM water with SMD's radii, with def2-SVP on H to F, def2-TZVP on heavier atoms (less the main groups' f functions), and diffuse functions on N, chalcogens and halogens. They were ranked by their free energy in ωB97M-V, the main method, less 8 kJ/mol for each bound water, which is our estimate of its gain from outer waters. The lowest was given outer waters, as were any close second and any likely form with one or two more bound waters, which may last only among outer ones. The lowest of those was then taken, by that method and the potential's vibrations, or by DFT's own where those were in doubt. It's used in every method. The model with no outer waters uses the form from which that cluster was begun, which needn't be its own lowest. Except under its clusters, a species is described below as it is with no outer waters.", "outer_waters": "The learned potential searched about 250 arrangements of the outer waters on that form, and B3LYP-D4 relaxed the whole of the likeliest cluster in which the solute keeps its protons and ligands. Its vibrations are from one-sided differences of DFT's forces, less the potential's estimate of their anharmonic error. A solute X has the chemical potential of X(H₂O)₁₂, less that of (H₂O)₁₂ at a twelfth of the liquid's concentration. One minimum so stands for the liquid's many arrangements. Bound waters may come off as it relaxes, which leaves more than 12 outer ones, and those further ones are subtracted at water's own chemical potential. The solute's conformation isn't searched again among the waters, so it may keep an inner hydrogen bond that they would really open. A free ligand, or an ion with only water's ligands, usually has the mean of two or three independent searches. Any CCSD(T) value with outer waters is ωB97M-V's, plus what CCSD(T) changes in the reaction without them, in which each proton is for this counted as H₃O⁺ less H₂O. There is none if a species has another form among the waters.", "free_energies": "All methods share the terms for nuclear motion: a rigid rotor with B3LYP-D4's unscaled harmonic vibrations, from differences of its forces, with Grimme's free-rotor entropy for modes under about 100 cm⁻¹. Small imaginary wavenumbers, which waters' nearly free turns often give, count as real. The terms include the spin's multiplicity and the symmetry number, which for a complex and its clusters is that of its donors on the nearest ideal polyhedron, halved if it's chiral and its ligand isn't. A linear complex has the whole molecule's, if that is larger. Other forms, conformers and orbital degeneracy aren't counted. Solutes are at 1 mol/L, and water is the pure liquid.", "stand_ins": "So it searched again, with a closed-shell element standing in for the centre, for the outer waters of [Zr(OH)₂(H₂O)₆]²⁺, and for the outer waters of [Zr(H₃SiO₄)(OH)(H₂O)₆]²⁺. DFT relaxed both results with the real element, and the second was taken if it was clearly lower or a new form.", "energies": "Final energies are single points by PySCF, in the def2-TZVPD basis with density fitting, in SMD's continuum of water at 25 °C, with SMD18's radii for Br and I and at least 2 Å for each metal. Elements past Kr have def2's scalar-relativistic core potentials, and there is no other relativity, no spin–orbit coupling and no counterpoise correction. The second continuum is C-PCM, with 1.2 times the van der Waals radii (1.32 Å for H, and at least 2.4 Å for metals) and no surface tensions. The values in a vacuum are on the same structures. There most ions with two or more negative charges don't bind their last electrons, which only the basis holds in. ", "water": "With outer waters, a water molecule's chemical potential is the step from (H₂O)₁₂ to (H₂O)₁₃, by the means of about 16 searches of each. Without them, it's that of one molecule in the continuum, at 55.34 mol/L.", "properties": "Charges, spins and Wiberg's bond orders are of ωB97M-V's orbitals in SMD, in intrinsic atomic orbitals that are built on the free atoms' Hartree–Fock orbitals. The frontier levels are that calculation's too, where the lowest empty one is often a diffuse state, and the dipole is about the centre of mass.", "tests": "Of 464 species that were searched again with twice the starts, 13 came out over 14 kJ/mol lower with outer waters, which is 2.5 powers of ten in a constant, and 13 as much higher. The largest fall was 25 kJ/mol. Of 925 searches of outer waters on ions that had several, 1 ended over 25 kJ/mol above their middle one, or the lower of two. Such a stray is left out, but wouldn't be noticed in a complex with a ligand, which nearly always has only one. In 189 reactions with no outer waters, ωB97M-V/def2-QZVPPD was 2.9 kJ/mol from the main method on average (4.2% of their free energies' mean size). In 189 reactions with no outer waters, ωB97M-V by Psi4 was 0.9 kJ/mol from the main method on average (1.3% of their free energies' mean size).", "runs": "The runs below include those on rival forms, whose warnings needn't apply to the forms that are used."}, "results": [{"model": "with 12 outer waters", "equation": "[Zr(OH)₂(H₂O)₆]²⁺ + H₄SiO₄ ⇌ [Zr(H₃SiO₄)(OH)(H₂O)₆]²⁺ + H₂O", "known_error": "We found too few measured constants of this sort to check it. As a rough guide, this is the check of our binding constants. Against 553 binding constants that were measured, or follow from measured constants, ωB97M-V's values with 12 outer waters were 2.5 powers of ten off on average (50% of their mean size), with a mean error of +1.8.", "scatter": "Independent searches of one solute's outer waters scatter by about 6 kJ/mol, which here is a standard deviation of about 1.4 in the value.", "log₁₀ K of exchange": {"ωB97M-V": 3.5, "PBE0-D3(BJ)": 4.2, "r²SCAN-D4": 2.3}, "agreement": "The 3 methods agree in sign, and span 1.9, or 54% of ωB97M-V's value. They share the structures and the model of the water, whose errors aren't in that spread."}, {"model": "with no outer waters", "equation": "[Zr(OH)₂(H₂O)₆]²⁺ + H₄SiO₄ ⇌ [Zr(H₃SiO₄)(OH)(H₂O)₆]²⁺ + H₂O", "known_error": "We found too few measured constants of this sort to check it. As a rough guide, this is the check of our binding constants. Against 553 binding constants that were measured, or follow from measured constants, ωB97M-V's values with no outer waters were 9.3 powers of ten off on average (185% of their mean size), with a mean error of +9.3.", "log₁₀ K of exchange": {"ωB97M-V": 2.1, "PBE0-D3(BJ)": 2.5, "r²SCAN-D4": 1.8, "LC-ωPBE-D3(BJ)": 2.8}, "agreement": "The 4 methods agree in sign, and span 1.0, or 48% of ωB97M-V's value. They share the structures and the model of the water, whose errors aren't in that spread.", "in_another_continuum": {"ωB97M-V in C-PCM": 3.0}}], "free_energy's_parts_kJ_per_mol": {"ωB97M-V energy in a vacuum": -50.0, "ωB97M-V SMD solvation": 8.5, "B3LYP-D4 nuclear motion, with spin and symmetry": 29.5, "total with no outer waters": -11.9, "ωB97M-V change to the model with outer waters": -7.9, "total with 12 outer waters": -19.8}, "species": [{"species": "[Zr(OH)₂(H₂O)₆]²⁺", "spin": "singlet", "coordination_number": 8, "shape": "dodecahedral", "bonds_to_the_centre": [{"donor": "OH", "B3LYP-D4_lengths_Å": [1.996, 2.001], "ωB97M-V_bond_orders": [0.89, 0.87]}, {"donor": "H₂O", "B3LYP-D4_lengths_Å": [2.3, 2.323, 2.332, 2.338, 2.381, 2.392], "ωB97M-V_bond_orders": [0.33, 0.32, 0.32, 0.32, 0.28, 0.27]}], "ωB97M-V_charges_e": {"Zr": 1.77, "H₂O, on average": 0.18, "OH, on average": -0.44}, "most_positive_proton": {"on": "O", "ωB97M-V_charge_e": 0.444, "B3LYP-D4_bond_length_Å": 0.972}, "ωB97M-V_levels_eV": {"highest filled": -11.054, "lowest empty": 0.344}, "ωB97M-V_dipole_D": 14.17, "ωB97M-V_SMD_solvation_energy_kJ_per_mol": -979.8, "B3LYP-D4_zero_point_energy_kJ_per_mol": 458.8, "symmetry_number": 1.0, "searched": {"relaxations by the learned potential": 264, "constitutions ranked by DFT": 17, "forms that DFT began to relax": 6}, "other_forms": [{"form": "[Zr(OH)₂(H₂O)₅]²⁺", "spin": "singlet", "shape": "pentagonal bipyramidal", "donors": {"H₂O": 5, "OH": 2}, "free_energy_above_it_with_no_outer_waters_kJ_per_mol": {"ωB97M-V": -6.2, "PBE0-D3(BJ)": -12.3, "r²SCAN-D4": -5.9, "LC-ωPBE-D3(BJ)": -12.0}}, {"form": "[Zr(OH)₂(H₂O)₄]²⁺", "spin": "singlet", "shape": "octahedral", "donors": {"H₂O": 4, "OH": 2}, "free_energy_above_it_with_no_outer_waters_kJ_per_mol": {"ωB97M-V": -8.0, "PBE0-D3(BJ)": -19.2, "r²SCAN-D4": -4.3, "LC-ωPBE-D3(BJ)": -20.5}}], "forms_compared_with_outer_waters": {"about": "Each is from its own search, and as DFT left it. Their free energies are by ωB97M-V and the learned potential's vibrations, and are unsure by about 10 kJ/mol. ", "forms": [{"form": "[Zr(OH)₂(H₂O)₆]²⁺", "spin": "singlet", "shape": "dodecahedral", "donors": {"H₂O": 6, "OH": 2}, "free_energy_kJ_per_mol": 0}, {"form": "[Zr(OH)₂(H₂O)₅]²⁺", "spin": "singlet", "shape": "capped trigonal prismatic", "donors": {"H₂O": 5, "OH": 2}, "free_energy_kJ_per_mol": 5}]}, "its_clusters_with_outer_waters": [{"hydrogen_bonds_given_to_the_outer_waters": 10, "hydrogen_bonds_taken_from_them": 3, "ωB97M-V_charge_on_them_e": 0.53, "B3LYP-D4_bonds_to_the_centre_Å": {"OH": [2.053, 2.084], "H₂O": [2.242, 2.257, 2.299, 2.326, 2.329, 2.366]}, "ωB97M-V_chemical_potential_less_that_with_no_outer_waters_kJ_per_mol": -45.2}, {"hydrogen_bonds_given_to_the_outer_waters": 12, "hydrogen_bonds_taken_from_them": 3, "ωB97M-V_charge_on_them_e": 0.61, "B3LYP-D4_bonds_to_the_centre_Å": {"OH": [2.061, 2.082], "H₂O": [2.25, 2.255, 2.301, 2.322, 2.337, 2.343]}, "ωB97M-V_chemical_potential_less_that_with_no_outer_waters_kJ_per_mol": -49.7}]}, {"species": "H₄SiO₄", "spin": "singlet", "the_ligands'_movable_protons_are_on": {"O": 4}, "most_positive_proton": {"on": "O", "ωB97M-V_charge_e": 0.428, "B3LYP-D4_bond_length_Å": 0.969}, "ωB97M-V_most_negative_donor's_charge_e": -0.92, "ωB97M-V_levels_eV": {"highest filled": -11.719, "lowest empty": 0.585}, "ωB97M-V_dipole_D": 0.04, "ωB97M-V_SMD_solvation_energy_kJ_per_mol": -61.8, "B3LYP-D4_zero_point_energy_kJ_per_mol": 146.7, "symmetry_number": 2, "searched": {"relaxations by the learned potential": 176, "constitutions ranked by DFT": 1, "forms that DFT began to relax": 5}, "its_clusters_with_outer_waters": [{"hydrogen_bonds_given_to_the_outer_waters": 4, "hydrogen_bonds_taken_from_them": 5, "ωB97M-V_charge_on_them_e": 0.13, "ωB97M-V_chemical_potential_less_that_with_no_outer_waters_kJ_per_mol": 3.9}, {"hydrogen_bonds_given_to_the_outer_waters": 4, "hydrogen_bonds_taken_from_them": 5, "ωB97M-V_charge_on_them_e": 0.13, "ωB97M-V_chemical_potential_less_that_with_no_outer_waters_kJ_per_mol": 3.7}, {"hydrogen_bonds_given_to_the_outer_waters": 4, "hydrogen_bonds_taken_from_them": 5, "ωB97M-V_charge_on_them_e": 0.12, "ωB97M-V_chemical_potential_less_that_with_no_outer_waters_kJ_per_mol": 6.5}]}, {"species": "[Zr(H₃SiO₄)(OH)(H₂O)₆]²⁺", "spin": "singlet", "coordination_number": 8, "shape": "dodecahedral", "bonds_to_the_centre": [{"donor": "O of H₃SiO₄", "B3LYP-D4_lengths_Å": [2.005], "ωB97M-V_bond_orders": [0.79]}, {"donor": "OH", "B3LYP-D4_lengths_Å": [1.994], "ωB97M-V_bond_orders": [0.9]}, {"donor": "H₂O", "B3LYP-D4_lengths_Å": [2.298, 2.313, 2.324, 2.34, 2.361, 2.371], "ωB97M-V_bond_orders": [0.34, 0.33, 0.33, 0.32, 0.29, 0.29]}], "ωB97M-V_charges_e": {"Zr": 1.77, "H₃SiO₄": -0.43, "H₂O, on average": 0.18, "OH": -0.43}, "the_ligands'_movable_protons_are_on": {"O": 3}, "most_positive_proton": {"on": "O", "ωB97M-V_charge_e": 0.442, "B3LYP-D4_bond_length_Å": 0.971}, "ωB97M-V_levels_eV": {"highest filled": -11.175, "lowest empty": 0.296}, "ωB97M-V_dipole_D": 23.31, "ωB97M-V_SMD_solvation_energy_kJ_per_mol": -1002.2, "B3LYP-D4_zero_point_energy_kJ_per_mol": 554.6, "symmetry_number": 0.5, "searched": {"relaxations by the learned potential": 440, "constitutions ranked by DFT": 38, "forms that DFT began to relax": 9}, "other_forms": [{"form": "[Zr(H₃SiO₄)(OH)(H₂O)₅]²⁺", "spin": "singlet", "shape": "pentagonal bipyramidal", "donors": {"O of H₃SiO₄": 1, "H₂O": 5, "OH": 1}, "the_ligands'_movable_protons_are_on": {"O": 3}, "free_energy_above_it_with_no_outer_waters_kJ_per_mol": {"ωB97M-V": -3.5, "PBE0-D3(BJ)": -10.0, "r²SCAN-D4": -4.2, "LC-ωPBE-D3(BJ)": -8.2}}, {"form": "[Zr(H₃SiO₄)(OH)(H₂O)₄]²⁺", "spin": "singlet", "shape": "octahedral", "donors": {"O of H₃SiO₄": 1, "H₂O": 4, "OH": 1}, "the_ligands'_movable_protons_are_on": {"O": 3}, "free_energy_above_it_with_no_outer_waters_kJ_per_mol": {"ωB97M-V": -6.9, "PBE0-D3(BJ)": -17.6, "r²SCAN-D4": -4.0, "LC-ωPBE-D3(BJ)": -18.2}}], "B3LYP-D4_harmonic_wavenumbers_cm⁻¹": "27 42 52 96 111 116 140 142 150 165 171 185 192 198 203 206 223 226 235 239 245 251 256 260 275 276 284 289 300 313 323 328 331 340 372 379 393 411 432 434 451 474 495 534 565 595 601 630 656 693 704 768 779 815 842 863 894 944 1011 1557 1565 1574 1594 1609 1621 3406 3729 3740 3743 3746 3747 3805 3811 3812 3814 3817 3818 3819 3822 3824 3831", "B3LYP-D4_atoms_Å": "Zr 0.000 0.000 0.000; O -1.476 -0.522 1.252; Si -2.849 -1.226 1.688; O -4.030 -0.183 2.131; O -2.722 -2.164 3.023; O -3.278 -2.104 0.351; O -1.029 -1.822 -1.095; O 1.085 1.883 -0.947; O 1.433 0.514 1.287; O -1.354 0.822 -1.685; O 0.856 -2.031 0.737; O -0.943 2.000 0.764; O 1.412 -0.721 -1.663; H 1.035 2.044 -1.904; H 1.426 -1.660 -1.913; H -0.733 2.808 0.267; H 1.700 -0.044 2.031; H -2.032 -2.843 3.046; H -1.936 -2.045 -0.773; H 1.821 -2.121 0.793; H -1.404 1.777 -1.857; H -4.042 -2.700 0.367; H -4.340 0.467 1.482; H -1.904 1.994 0.903; H 2.022 1.962 -0.704; H 1.507 -0.213 -2.486; H -1.372 0.384 -2.552; H -1.033 -1.889 -2.062; H 0.536 -2.786 0.215", "forms_compared_with_outer_waters": {"about": "Each is from its own search, and as DFT left it. Their free energies are by ωB97M-V and the learned potential's vibrations, and are unsure by about 10 kJ/mol. ", "forms": [{"form": "[Zr(H₃SiO₄)(OH)(H₂O)₆]²⁺", "spin": "singlet", "shape": "dodecahedral", "donors": {"O of H₃SiO₄": 1, "H₂O": 6, "OH": 1}, "the_ligands'_movable_protons_are_on": {"O": 3}, "free_energy_kJ_per_mol": 0}, {"form": "[Zr(H₃SiO₄)(OH)(H₂O)₅]²⁺", "spin": "singlet", "shape": "pentagonal bipyramidal", "donors": {"O of H₃SiO₄": 1, "H₂O": 5, "OH": 1}, "the_ligands'_movable_protons_are_on": {"O": 3}, "free_energy_kJ_per_mol": 17}]}, "its_clusters_with_outer_waters": [{"hydrogen_bonds_given_to_the_outer_waters": 13, "hydrogen_bonds_taken_from_them": 2, "ωB97M-V_charge_on_them_e": 0.75, "B3LYP-D4_bonds_to_the_centre_Å": {"O of H₃SiO₄": [2.001], "OH": [2.099], "H₂O": [2.252, 2.263, 2.274, 2.322, 2.337, 2.391]}, "ωB97M-V_chemical_potential_less_that_with_no_outer_waters_kJ_per_mol": -59.6}], "the_first_cluster's_B3LYP-D4_atoms_Å": "Zr 0.000 0.000 0.000; O -1.490 -0.620 1.183; Si -2.784 -1.469 1.610; O -4.027 -0.467 1.986; O -2.426 -2.499 2.830; O -3.270 -2.455 0.372; O -0.568 -2.153 -0.871; O 0.908 1.788 -1.170; O 1.114 0.991 1.478; O -1.275 0.254 -1.852; O 1.118 -1.602 1.283; O -1.280 1.847 0.345; O 1.671 -0.779 -1.292; H 1.017 1.787 -2.152; H 1.957 -1.715 -1.141; H -1.136 2.736 -0.050; H 1.732 0.351 1.863; H -1.560 -2.325 3.275; H -1.473 -2.407 -0.605; H 0.745 -1.816 2.171; H -1.433 1.138 -2.273; H -3.857 -2.078 -0.300; H -3.727 0.425 2.282; H -1.845 1.929 1.151; H 1.699 2.219 -0.782; H 2.511 -0.246 -1.299; H -1.158 -0.404 -2.582; H -0.555 -2.210 -1.856; H 1.506 -2.400 0.869; O -0.677 -1.752 -3.553; H -1.275 -2.152 -4.201; H 0.123 -1.429 -4.051; O 2.601 -3.153 -0.409; H 2.653 -4.009 -0.858; H 3.532 -2.838 -0.271; O 3.001 2.539 0.420; H 3.232 3.384 0.832; H 2.336 2.087 1.008; O -2.715 1.859 2.668; H -1.927 1.608 3.214; H -3.068 2.674 3.054; O 0.927 1.909 -3.888; H 1.437 2.632 -4.285; H -0.004 2.230 -3.837; O 4.031 0.508 -1.097; H 4.458 0.840 -1.902; H 3.834 1.304 -0.548; O 1.486 -0.659 -4.721; H 2.254 -0.934 -4.196; H 1.321 0.277 -4.455; O 4.987 -1.902 -0.078; H 4.720 -1.001 -0.374; H 5.253 -1.797 0.848; O -1.585 2.634 -3.095; H -1.480 3.324 -2.398; H -2.409 2.835 -3.563; O 0.003 -1.749 3.773; H -0.095 -0.776 3.929; H 0.449 -2.109 4.554; O -0.366 0.987 3.761; H 0.182 1.098 2.936; H 0.065 1.529 4.439; O -1.077 4.275 -0.935; H -0.203 4.697 -0.957; H -1.692 4.975 -0.663"}], "run_times": ["a search by a learned potential (OrbMol-v2, with a cheap continuum), with single points by B3LYP-D4 in C-PCM water in PySCF, 3 runs (3 to 26 atoms): 18 to 331 s each on 8 vCPUs (AMD EPYC).", "relaxation of the likeliest forms by B3LYP-D4 in C-PCM water, in PySCF, 2 runs (20 to 26 atoms): 245 to 623 s each on 8 vCPUs (AMD EPYC, Intel Xeon).", "a search by a learned potential (OrbMol-v2, with a cheap continuum), with single points and forces by B3LYP-D4 in C-PCM water in PySCF (26 atoms): 395 s on 8 vCPUs (AMD EPYC).", "relaxation of the likeliest forms by B3LYP-D4 in C-PCM water, in PySCF, 2 runs (3 to 9 atoms): 17 to 154 s each on 4 vCPUs (AMD EPYC).", "vibrations by B3LYP-D4 in C-PCM water, in PySCF, 2 runs (3 to 9 atoms): 5 to 172 s each on 4 vCPUs (AMD EPYC).", "def2-TZVPD single points in PySCF, in four functionals in SMD water, and in ωB97M-V also in C-PCM and a vacuum, 12 runs (3 to 26 atoms): 11 to 1,081 s each on 4 vCPUs (AMD EPYC, Intel Xeon).", "vibrations by B3LYP-D4 in C-PCM water, in PySCF, 7 runs (17 to 29 atoms): 236 to 1,323 s each on 16 vCPUs (AMD EPYC, Intel Xeon).", "a search of outer waters by a learned potential (OrbMol-v2, with a cheap continuum), 9 runs (45 to 65 atoms): 570 to 1,557 s each on 32 vCPUs (AMD EPYC, Intel Xeon).", "relaxation with outer waters by B3LYP-D4 in C-PCM water, in PySCF, 11 runs (45 to 59 atoms): 342 to 1,920 s each on 16 vCPUs (AMD EPYC, Intel Xeon).", "a search of outer waters by a learned potential (OrbMol-v2, with a cheap continuum), with a closed-shell stand-in for the centre, 6 runs (56 to 65 atoms): 1,024 to 2,514 s each on 32 vCPUs (AMD EPYC, Intel Xeon).", "def2-TZVPD single points in PySCF, in three functionals in SMD water, 4 runs (59 to 65 atoms): 894 to 1,222 s each on 32 vCPUs (AMD EPYC).", "def2-TZVPD single points in PySCF, in three functionals in SMD water, 5 runs (45 to 56 atoms): 561 to 1,164 s each on 16 vCPUs (AMD EPYC, Intel Xeon).", "vibrations with outer waters by B3LYP-D4 in C-PCM water, in PySCF, 13 runs (45 to 65 atoms): 1,294 to 3,498 s each on 32 vCPUs (AMD EPYC, Intel Xeon).", "a search by a learned potential (OrbMol-v2, with a cheap continuum), with single points and forces by B3LYP-D4 in C-PCM water in PySCF, 2 runs (29 atoms): 624 to 647 s each on 16 vCPUs (AMD EPYC).", "relaxation of the likeliest forms by B3LYP-D4 in C-PCM water, in PySCF (29 atoms): 764 s on 16 vCPUs (Intel Xeon).", "def2-TZVPD single points in PySCF, in four functionals in SMD water, and in ωB97M-V also in C-PCM and a vacuum, 2 runs (29 atoms): 830 to 879 s each on 8 vCPUs (AMD EPYC).", "relaxation with outer waters by B3LYP-D4 in C-PCM water, in PySCF, 4 runs (62 to 65 atoms): 1,129 to 2,176 s each on 32 vCPUs (AMD EPYC, Intel Xeon)."]}